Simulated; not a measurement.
{"series": "on several surfaces: first Al(NMe₂)₃ monomer binds at X–H and loses NMe₂ as HNMe₂; and in this step NH₃ replaces the grafted group's NMe₂ with NH₂, releasing HNMe₂", "what_changes": "the surface", "about": "These values are gathered from the members' own records, and the series may have further members that aren't given here. A pair of members is compared in the methods that have both. The methods disagree on it if two put it in opposite orders, each by more than any stated margin, and it's otherwise too close to tell if one is within that margin. Signs are counted likewise. A percentage is null where the mean size is within the margin. Agreement between methods doesn't show that they're right.", "quantities": [{"quantity": "the adsorption energy, in eV", "methods_and_checks": [{"for": ["AlN(10-10), with one NH₂ on each top Al and one H on each top N"], "about": "Plane-wave PAW DFT on slabs in VASP 6.6.1, with no zero-point terms. A learned potential proposed the structures, r²SCAN+rVV10 converged them, and any other method is a single point on those. This sort of step missed our check against measurements. Against 4 measured apparent activation energies, of silanes with silica's OH and of water with Al–CH₃, with zero-point terms added, r²SCAN+rVV10 was off by 0.27 eV on average (31% of their mean size), and too low in 2. On the same structures the error was 0.26 eV (30%) in HSE06-D3(BJ), 0.28 eV (33%) in rev-vdW-DF2, 0.48 eV (56%) in RPBE. Of 5 differences over 0.3 eV between those cases, r²SCAN+rVV10 had the right sign in 3, and was off by 0.45 eV (55%) on average. One reference was measured in supercritical CO₂, and one is our slope through two measured rates. No barrier of a metal precursor, or on a nitride, was checked. As a rough test of energies, one molecule's ligand exchanges in r²SCAN+rVV10 released this share of a whole cycle's measured heat, which includes the film's condensation: 72% for Al₂O₃. These checks, and any counts of repeated searches, are from calculations in our DFT code, another code. On our DFT code's structures for 81 cases, VASP's barriers and energies differed from that code's by a mean 0.016 eV in r²SCAN+rVV10 (1.4% of their mean size), by 0.009 eV or less in HSE06-D3(BJ) and RPBE (under 1%), and by 0.031 eV in rev-vdW-DF2 (3%). In the 38 quickest of 64 cases that were repeated whole, r²SCAN+rVV10's values differed by a median 0.013 eV (1%). But three of those searches ended with another path or site, and had values up to fourfold, or 1.5 eV, apart. RPBE has no dispersion term, so can put a state that dispersion binds, as it does a large adsorbed molecule, far too high. The methods' agreement is therefore also counted without it."}, {"for": ["α-cristobalite SiO₂(101) with 4.9 single silanols per nm²"], "about": "Plane-wave PAW DFT on slabs in VASP 6.6.1, with no zero-point terms. A learned potential proposed the structures, r²SCAN+rVV10 converged them, and any other method is a single point on those. This sort of step missed our check against measurements. Against 4 measured apparent activation energies, of silanes with silica's OH and of water with Al–CH₃, with zero-point terms added, r²SCAN+rVV10 was off by 0.27 eV on average (31% of their mean size), and too low in 2. On the same structures the error was 0.26 eV (30%) in HSE06-D3(BJ), 0.28 eV (33%) in rev-vdW-DF2, 0.48 eV (56%) in RPBE. Of 5 differences over 0.3 eV between those cases, r²SCAN+rVV10 had the right sign in 3, and was off by 0.45 eV (55%) on average. One reference was measured in supercritical CO₂, and one is our slope through two measured rates. No barrier of a metal precursor, or on a nitride, was checked. As a rough test of energies, one molecule's ligand exchanges in r²SCAN+rVV10 released this share of a whole cycle's measured heat, which includes the film's condensation: 72% for Al₂O₃. These checks, and any counts of repeated searches, are from calculations in our DFT code, another code. On our DFT code's structures for 81 cases, VASP's barriers and energies differed from that code's by a mean 0.016 eV in r²SCAN+rVV10 (1.4% of their mean size), by 0.009 eV or less in HSE06-D3(BJ) and RPBE (under 1%), and by 0.031 eV in rev-vdW-DF2 (3%). In the 38 quickest of 64 cases that were repeated whole, r²SCAN+rVV10's values differed by a median 0.013 eV (1%). But three of those searches ended with another path or site, and had values up to fourfold, or 1.5 eV, apart. RPBE has no dispersion term, so can put a state that dispersion binds, as it does a large adsorbed molecule, far too high. The methods' agreement is therefore also counted without it. A value “on a cluster” is a hybrid's on the slab, corrected to the named method on a cluster that is cut from it, and so isn't independent of that hybrid's."}], "members": [{"member": "AlN(10-10), with one NH₂ on each top Al and one H on each top N", "note": "Its own record lists a doubt. Its path starts with one bond already parted, for which no saddle was located.", "r²SCAN+rVV10": -0.64, "HSE06-D3(BJ)": -0.61, "rev-vdW-DF2": -0.59, "RPBE": -0.13}, {"member": "α-cristobalite SiO₂(101) with 4.9 single silanols per nm²", "note": "Its own record lists a doubt. In its adsorbed state a bond of the surface's own has already changed. Its path starts with one bond already parted, for which no saddle was located. Its largest rise ends at a product far above its lowest.", "r²SCAN+rVV10": -0.92, "CCSD(T) on a cluster": -0.92, "HSE06-D3(BJ)": -0.95, "rev-vdW-DF2": -0.85, "RPBE": -0.65, "ωB97M-V on a cluster": -0.93}], "agreement": {"margin": 0.03, "all methods but RPBE and CCSD(T) on a cluster and ωB97M-V on a cluster": {"on_each_member's_sign": {"agree": 2, "disagree": 0}, "on_each_pair's_order": {"agree": 1, "disagree": 0}}, "all methods": {"on_each_member's_sign": {"agree": 2, "disagree": 0}, "on_each_pair's_order": {"agree": 1, "disagree": 0}}, "HSE06-D3(BJ) against r²SCAN+rVV10": {"on_each_member's_sign": {"agree": 2, "disagree": 0}, "on_each_pair's_order": {"agree": 1, "disagree": 0}, "mean_difference": 0.0, "mean_absolute_difference_as_percent_of_the_mean_size": 3.8, "mean_absolute_difference_in_changes_between_members_as_percent_of_their_mean_size": 21.4}, "rev-vdW-DF2 against r²SCAN+rVV10": {"on_each_member's_sign": {"agree": 2, "disagree": 0}, "on_each_pair's_order": {"agree": 1, "disagree": 0}, "mean_difference": 0.06, "mean_absolute_difference_as_percent_of_the_mean_size": 7.7, "mean_absolute_difference_in_changes_between_members_as_percent_of_their_mean_size": 7.1}, "RPBE against r²SCAN+rVV10": {"on_each_member's_sign": {"agree": 2, "disagree": 0}, "on_each_pair's_order": {"agree": 1, "disagree": 0}, "mean_difference": 0.39, "mean_absolute_difference_as_percent_of_the_mean_size": 50.0, "mean_absolute_difference_in_changes_between_members_as_percent_of_their_mean_size": 85.7}}}, {"quantity": "the reaction energy, in eV", "methods_and_checks": [{"for": ["AlN(10-10), with one NH₂ on each top Al and one H on each top N"], "about": "Plane-wave PAW DFT on slabs in VASP 6.6.1, with no zero-point terms. A learned potential proposed the structures, r²SCAN+rVV10 converged them, and any other method is a single point on those. This sort of step missed our check against measurements. Against 4 measured apparent activation energies, of silanes with silica's OH and of water with Al–CH₃, with zero-point terms added, r²SCAN+rVV10 was off by 0.27 eV on average (31% of their mean size), and too low in 2. On the same structures the error was 0.26 eV (30%) in HSE06-D3(BJ), 0.28 eV (33%) in rev-vdW-DF2, 0.48 eV (56%) in RPBE. Of 5 differences over 0.3 eV between those cases, r²SCAN+rVV10 had the right sign in 3, and was off by 0.45 eV (55%) on average. One reference was measured in supercritical CO₂, and one is our slope through two measured rates. No barrier of a metal precursor, or on a nitride, was checked. As a rough test of energies, one molecule's ligand exchanges in r²SCAN+rVV10 released this share of a whole cycle's measured heat, which includes the film's condensation: 72% for Al₂O₃. These checks, and any counts of repeated searches, are from calculations in our DFT code, another code. On our DFT code's structures for 81 cases, VASP's barriers and energies differed from that code's by a mean 0.016 eV in r²SCAN+rVV10 (1.4% of their mean size), by 0.009 eV or less in HSE06-D3(BJ) and RPBE (under 1%), and by 0.031 eV in rev-vdW-DF2 (3%). In the 38 quickest of 64 cases that were repeated whole, r²SCAN+rVV10's values differed by a median 0.013 eV (1%). But three of those searches ended with another path or site, and had values up to fourfold, or 1.5 eV, apart. RPBE has no dispersion term, so can put a state that dispersion binds, as it does a large adsorbed molecule, far too high. The methods' agreement is therefore also counted without it."}, {"for": ["α-cristobalite SiO₂(101) with 4.9 single silanols per nm²"], "about": "Plane-wave PAW DFT on slabs in VASP 6.6.1, with no zero-point terms. A learned potential proposed the structures, r²SCAN+rVV10 converged them, and any other method is a single point on those. This sort of step missed our check against measurements. Against 4 measured apparent activation energies, of silanes with silica's OH and of water with Al–CH₃, with zero-point terms added, r²SCAN+rVV10 was off by 0.27 eV on average (31% of their mean size), and too low in 2. On the same structures the error was 0.26 eV (30%) in HSE06-D3(BJ), 0.28 eV (33%) in rev-vdW-DF2, 0.48 eV (56%) in RPBE. Of 5 differences over 0.3 eV between those cases, r²SCAN+rVV10 had the right sign in 3, and was off by 0.45 eV (55%) on average. One reference was measured in supercritical CO₂, and one is our slope through two measured rates. No barrier of a metal precursor, or on a nitride, was checked. As a rough test of energies, one molecule's ligand exchanges in r²SCAN+rVV10 released this share of a whole cycle's measured heat, which includes the film's condensation: 72% for Al₂O₃. These checks, and any counts of repeated searches, are from calculations in our DFT code, another code. On our DFT code's structures for 81 cases, VASP's barriers and energies differed from that code's by a mean 0.016 eV in r²SCAN+rVV10 (1.4% of their mean size), by 0.009 eV or less in HSE06-D3(BJ) and RPBE (under 1%), and by 0.031 eV in rev-vdW-DF2 (3%). In the 38 quickest of 64 cases that were repeated whole, r²SCAN+rVV10's values differed by a median 0.013 eV (1%). But three of those searches ended with another path or site, and had values up to fourfold, or 1.5 eV, apart. RPBE has no dispersion term, so can put a state that dispersion binds, as it does a large adsorbed molecule, far too high. The methods' agreement is therefore also counted without it. A value “on a cluster” is a hybrid's on the slab, corrected to the named method on a cluster that is cut from it, and so isn't independent of that hybrid's."}], "members": [{"member": "AlN(10-10), with one NH₂ on each top Al and one H on each top N", "note": "Its own record lists a doubt.", "r²SCAN+rVV10": -0.06, "HSE06-D3(BJ)": -0.05, "rev-vdW-DF2": -0.05, "RPBE": -0.47}, {"member": "α-cristobalite SiO₂(101) with 4.9 single silanols per nm²", "note": "Its own record lists a doubt. Its largest rise ends at a product far above its lowest.", "r²SCAN+rVV10": -0.02, "HSE06-D3(BJ)": -0.02, "rev-vdW-DF2": 0.01, "RPBE": -0.28}], "agreement": {"margin": 0.03, "all methods but RPBE": {"on_each_member's_sign": {"agree": 1, "disagree": 0, "too_close_to_tell": 1}, "on_each_pair's_order": {"agree": 0, "disagree": 0, "too_close_to_tell": 1}}, "all methods": {"on_each_member's_sign": {"agree": 1, "disagree": 0, "too_close_to_tell": 1}, "on_each_pair's_order": {"agree": 0, "disagree": 0, "too_close_to_tell": 1}}, "HSE06-D3(BJ) against r²SCAN+rVV10": {"on_each_member's_sign": {"agree": 1, "disagree": 0, "too_close_to_tell": 1}, "on_each_pair's_order": {"agree": 0, "disagree": 0, "too_close_to_tell": 1}, "mean_difference": 0.005, "mean_absolute_difference_as_percent_of_the_mean_size": 12.5, "mean_absolute_difference_in_changes_between_members_as_percent_of_their_mean_size": 25.0}, "rev-vdW-DF2 against r²SCAN+rVV10": {"on_each_member's_sign": {"agree": 1, "disagree": 0, "too_close_to_tell": 1}, "on_each_pair's_order": {"agree": 1, "disagree": 0}, "mean_difference": 0.02, "mean_absolute_difference_as_percent_of_the_mean_size": 50.0, "mean_absolute_difference_in_changes_between_members_as_percent_of_their_mean_size": 50.0}, "RPBE against r²SCAN+rVV10": {"on_each_member's_sign": {"agree": 1, "disagree": 0, "too_close_to_tell": 1}, "on_each_pair's_order": {"agree": 1, "disagree": 0}, "mean_difference": -0.335, "mean_absolute_difference_as_percent_of_the_mean_size": 837.5, "mean_absolute_difference_in_changes_between_members_as_percent_of_their_mean_size": 375.0}}}]}